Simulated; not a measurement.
{"material": "amorphous Si₂N₂O", "defect": "interstitial N", "method": "These results are calculated by density functional theory, in the hybrid HSE06 unless a key names another functional. The film is modelled by 6 periodic cells, with no surface, which were chosen from 32 for a low energy, a wide gap and few dangling bonds. First the learned potential PET-MAD-S 1.6 quenched 1 from the melt at about 60 K/ps, with springs to keep hot anions from pairing; learned NEP potentials quenched 5 from the melt at about 4 K/ps and a chosen density, with springs against gas molecules, and the learned PET-MAD-S 1.6 annealed those. r²SCAN then aged each by keeping whichever of over 100 local disturbances lowered it, and r²SCAN+rVV10 relaxed it to zero stress. Plain r²SCAN then relaxed its atoms once more. Each site is a random hollow of a cell. The film only relaxes about the defect, and isn't melted or annealed with it. The search can move the defect by a bond or more, and to another place at each charge. Our plane-wave PAW DFT code relaxed each charge at fixed volume and spin, first in r²SCAN (500 eV) from distorted starts and from the neighbouring charges' structures, and then in HSE06 (450 eV) from the best of those, at the k-point (¼, ¼, ¼), with Γ too for the band edges. Spin–orbit coupling and zero-point motion are left out. Charged cells have Kumagai and Oba's correction, and vertical levels that of Gake et al., both in our own code, with the film's dielectric constants from perturbation theory in r²SCAN, at Γ in one to three of its cells.", "known_error": "In our tests, mostly on vacancies, H and main-group guests in oxides and nitrides, a site's thermodynamic level in HSE06 moved by 0.05 eV in VASP at the same structures (root mean square), by 0.2 in a cell four times as large, and by 0.2 with 60% more starts, which moved a mean of six sites by 0.1. Most hardly moved, and a few by 1 eV or more. Those starts moved HSE06's vertical levels by 0.4 eV, and formation energies in both HSE06 and r²SCAN by 0.2, apart from two sites in Si₃N₄. Where we compared them, HSE06's gaps of such cells lay from about 1.5 eV under measured ones (SiO₂ and AlN) to about 1 over (Nb₂O₅), so whether a level near an edge is in a real film's gap isn't settled.", "check_against_measurements": "We found no measured level of an identified defect in an amorphous nitride. In HSE06, eleven vertical levels in amorphous oxides were 0.9 eV from measured absorption, photoemission and detrapping energies (root mean square), which misses our bar of 0.6, though an absorption also has the attraction that these leave out. The error in a change was 1.2 eV, against 2.1 for predicting none. HSE06's thermodynamic levels in two silicate glasses failed against redox potentials in melts: under 80% of pairs were in order, and changes were worse than predicting none. A melt compensates each charge and these cells don't, and the errors follow the defect's charge, by about 1 eV for each unit.", "definitions": "A level is the Fermi level at which two relaxed charges are equal in energy, whatever barrier lies between them. A vertical level keeps the atoms of its first charge, and has no attraction between electron and hole. Each method's edges are its own highest filled and lowest empty levels of the same cell with nothing added. They can be tail states, and they and the film's own traps can lie on the miscoordinated atoms that a fast quench leaves. U is the level at which a charge gains an electron less that at which it loses one. It is given only at sites where every carrier is on or beside the defect, so its mean needn't be the difference of the mean levels. A carrier counts as spread if under about half of it lies in a sphere of 15 atoms' volume. So small a cell can't hold a shallow, hydrogen-like state. A state with no unpaired electron is spin-restricted. Each method has its own state of each charge, which is the lowest that it found, except that one with a spread carrier has to be 0.7 eV lower to count, and one with a carrier trapped elsewhere 0.5 eV. Charges that weren't tried can be lower, as the film itself can trap further carriers. A bond is any contact within 0.45 Å of the covalent radii's sum that no third atom bridges at over 80°. Formation energies have the Fermi level at the method's own valence edge, and exchange atoms with N₂ molecules. They leave out what the glass itself gained, where undoing the defect shows a gain. An atom's spin or share is that in its Voronoi cell.", "charges_tried": ["+1", "0", "−1", "−2"], "charges_left_out_as_too_large_for_the_cell": ["−3"], "site": "2 of 6", "place_angstrom": [5.72, 2.95, 8.23], "the_host_cells_atoms_by_number_of_bonds_in_r2scan": {"N": {"3": 44}, "O": {"2": 21, "3": 1}, "Si": {"4": 43, "5": 1}}, "structure_before_relaxing_made_from_the_r2scan_host": {"lattice_angstrom": [[11.263, -0.016, 0.034], [-0.017, 10.903, 0.056], [0.034, 0.056, 10.665]], "positions_angstrom": {"N1": [6.02, 0.72, 3.54], "N2": [8.65, 7.94, 7.77], "N3": [4.71, 7.51, 4.01], "N4": [7.74, 3.04, 8.18], "N5": [6.32, 3.41, 5.76], "N6": [2.37, 7.29, 5.45], "N7": [6.5, 10.7, 0.97], "N8": [9.62, 5.68, 1.91], "N9": [10.69, 3.6, 8.2], "N10": [6.73, 6.62, 5.93], "N11": [1.25, 10.53, 1.09], "N12": [2.36, 8.03, 0.31], "N13": [1.79, 3.39, 8.07], "N14": [4.74, 6.95, 9.86], "N15": [2.64, 7.97, 8.29], "N16": [6.69, 5.69, 8.48], "N17": [4.61, 8.49, 6.54], "N18": [7.08, 6.24, 0.83], "N19": [3.99, 10.61, 2.2], "N20": [11.16, 1.14, 9.6], "N21": [6.16, 3.87, 10.51], "N22": [10.05, 3.63, 3.53], "N23": [0.13, 8.1, 6.72], "N24": [7.45, 0.67, 6.04], "N25": [9.88, 1.01, 4.5], "N26": [3.45, 3.3, 0.99], "N27": [0.91, 2.76, 0.24], "N28": [10.05, 10.53, 7.37], "N29": [9.3, 9.41, 5.38], "N30": [0.41, 9.38, 9.29], "N31": [7.08, 8.58, 10.02], "N32": [9.05, 10.04, 9.87], "N33": [0.37, 3.45, 5.36], "N34": [3.88, 5.75, 7.33], "N35": [4.93, 4.99, 4.56], "N36": [2.87, 6.47, 2.73], "N37": [0.07, 6.18, 4.13], "N38": [4.34, 9.75, 10.13], "N39": [4.14, 2.52, 3.79], "N40": [4.3, 4.11, 8.98], "N41": [4.5, 10.82, 5.25], "N42": [9.05, 2.83, 6.14], "N43": [6.81, 9.15, 4.66], "N44": [0.33, 7.7, 1.61], "O45": [0.87, 5.58, 6.73], "O46": [2.13, 9.99, 6.81], "O47": [8.67, 4.71, 10.08], "O48": [5.34, 8.25, 1.4], "O49": [2.15, 9.01, 3.32], "O50": [10.62, 1.09, 1.84], "O51": [9.45, 7.24, 10.31], "O52": [1.65, 5.37, 0.57], "O53": [4.24, 11.06, 7.78], "O54": [6.55, 0.19, 8.98], "O55": [9.15, 7.69, 3.39], "O56": [7.66, 3.94, 2.01], "O57": [3.64, 3.22, 6.32], "O58": [5.13, 4.85, 2.14], "O59": [8.9, 5.35, 7.1], "O60": [8.79, 10.11, 2.89], "O61": [8.21, 1.54, 2.19], "O62": [2.38, 0.68, 3.57], "O63": [4.5, 1.57, 9.88], "O64": [5.68, 2.27, 1.63], "O65": [7.86, 5.13, 4.17], "O66": [1.39, 3.97, 2.74], "Si67": [9.17, 3.78, 7.54], "Si68": [4.98, 9.83, 1.1], "Si69": [5.76, 7.96, 5.31], "Si70": [3.78, 10.08, 6.59], "Si71": [7.27, 4.25, 9.29], "Si72": [7.35, 10.28, 10.2], "Si73": [10.47, 6.95, 2.75], "Si74": [2.31, 10.43, 2.49], "Si75": [4.16, 0.69, 3.67], "Si76": [7.44, 2.35, 6.53], "Si77": [3.55, 8.22, 9.74], "Si78": [7.74, 6.49, 7.34], "Si79": [1.84, 6.79, 1.35], "Si80": [8.65, 8.37, 9.45], "Si81": [8.77, 5.95, 0.44], "Si82": [2.97, 7.76, 3.92], "Si83": [6.52, 4.7, 1.21], "Si84": [4.6, 3.12, 10.29], "Si85": [6.26, 10.78, 5.0], "Si86": [4.7, 3.4, 5.12], "Si87": [1.82, 3.86, 1.15], "Si88": [3.39, 7.29, 6.86], "Si89": [8.44, 8.99, 4.02], "Si90": [8.8, 4.58, 2.96], "Si91": [10.44, 10.63, 9.03], "Si92": [3.3, 4.08, 7.65], "Si93": [0.54, 2.77, 9.19], "Si94": [6.69, 1.04, 2.08], "Si95": [9.17, 0.13, 5.87], "Si96": [4.92, 0.19, 9.16], "Si97": [4.42, 5.98, 3.3], "Si98": [4.96, 5.7, 8.7], "Si99": [6.57, 5.06, 5.15], "Si100": [0.39, 1.11, 0.57], "Si101": [9.43, 0.71, 2.86], "Si102": [6.05, 7.44, 0.16], "Si103": [0.29, 4.42, 3.88], "Si104": [0.62, 4.0, 6.96], "Si105": [0.92, 8.96, 0.34], "Si106": [0.73, 6.83, 5.68], "Si107": [1.29, 8.92, 7.8], "Si108": [9.85, 8.82, 6.84], "Si109": [4.48, 3.11, 2.29], "Si110": [10.15, 2.64, 4.91], "N111": [5.72, 2.95, 8.23]}}, "gap_in_hse06_ev": 4.63, "gap_in_r2scan_ev": 3.67, "levels": [{"charges": "+1/0", "above_valence_edge_in_hse06_ev": 1.27, "below_conduction_edge_in_hse06_ev": 3.36, "above_valence_edge_in_r2scan_ev": 0.61}, {"charges": "0/−1", "above_valence_edge_in_hse06_ev": 1.97, "below_conduction_edge_in_hse06_ev": 2.66, "above_valence_edge_in_r2scan_ev": 1.27}, {"charges": "−1/−2", "above_valence_edge_in_hse06_ev": 2.9, "below_conduction_edge_in_hse06_ev": 1.72, "above_valence_edge_in_r2scan_ev": 2.0}], "vertical_levels": [{"from_charge": "+1", "to_charge": "0", "above_valence_edge_in_hse06_ev": 2.57, "below_conduction_edge_in_hse06_ev": 2.06}, {"from_charge": "0", "to_charge": "+1", "above_valence_edge_in_hse06_ev": 0.04, "below_conduction_edge_in_hse06_ev": 4.59}, {"from_charge": "0", "to_charge": "−1", "above_valence_edge_in_hse06_ev": 4.65, "below_conduction_edge_in_hse06_ev": -0.02, "notes_on_hse06": ["Here it lies within the conduction band."]}, {"from_charge": "−1", "to_charge": "0", "above_valence_edge_in_hse06_ev": 0.0, "below_conduction_edge_in_hse06_ev": 4.63, "notes_on_hse06": ["Here it lies within the valence band."]}], "u_by_charge_in_hse06_ev": {"0": 0.7, "−1": 0.93}, "states_in_hse06": [{"charge": "+1", "unpaired_electrons": 0, "carriers": "on or beside the defect", "lowest_of_the_charges_tried_at_fermi_levels": "below 1.27 eV", "formation_energy_in_hse06_ev": 1.16, "formation_energy_in_r2scan_ev": 1.72, "correction_included_in_hse06_ev": 0.35, "bonds_of_the_added_N": "N at 1.24, Si at 1.80 Å", "N_atoms_that_moved_over_1.2_angstrom_and_may_have_moved_the_defect": 1, "new_bonds_between_anions": ["N4–N111 at 1.24 Å"], "unpaired_electrons_tried_in_either_method": [0, 2], "starts": {"HSE06": 1, "r²SCAN": 22}, "largest_force_ev_per_angstrom": 0.038, "relaxed_positions_of_atoms_that_moved_over_0.15_angstrom": {"N4": [7.76, 3.27, 8.41], "N5": [6.36, 3.36, 5.6], "N24": [7.49, 0.52, 5.81], "O47": [8.75, 4.84, 10.16], "Si71": [7.29, 4.53, 9.52], "Si76": [7.4, 2.16, 6.18], "Si81": [8.81, 6.05, 0.55], "Si85": [6.23, 10.66, 4.87], "N111": [6.93, 2.5, 7.9]}}, {"charge": "0", "unpaired_electrons": 1, "carriers": "on or beside the defect", "lowest_of_the_charges_tried_at_fermi_levels": "above 1.27 eV and below 1.97 eV", "formation_energy_in_hse06_ev": 2.43, "formation_energy_in_r2scan_ev": 2.32, "bonds_of_the_added_N": "N at 1.36, Si at 1.74 Å", "N_atoms_that_moved_over_1.2_angstrom_and_may_have_moved_the_defect": 1, "new_bonds_between_anions": ["N4–N111 at 1.36 Å"], "atoms_with_most_spin": [{"atom": "N111", "spin": 0.68}, {"atom": "N4", "spin": 0.2, "from_the_added_atom_angstrom": 1.4, "bonds": "N at 1.36, Si at 1.69, Si at 1.73 Å"}], "unpaired_electrons_tried_in_either_method": [1, 3], "starts": {"HSE06": 1, "r²SCAN": 23}, "largest_force_ev_per_angstrom": 0.028, "relaxed_positions_of_atoms_that_moved_over_0.15_angstrom": {"N4": [7.89, 3.15, 8.55], "N5": [6.4, 3.36, 5.5], "N21": [6.13, 4.0, 10.58], "N24": [7.47, 0.54, 5.82], "N42": [9.01, 2.72, 6.24], "O47": [8.74, 4.87, 10.19], "O51": [9.48, 7.35, 10.42], "Si71": [7.33, 4.44, 9.48], "Si76": [7.36, 2.18, 6.28], "Si81": [8.79, 6.07, 0.56], "Si85": [6.24, 10.68, 4.88], "N111": [6.89, 2.46, 7.92]}}, {"charge": "−1", "unpaired_electrons": 0, "carriers": "on or beside the defect", "lowest_of_the_charges_tried_at_fermi_levels": "above 1.97 eV and below 2.90 eV", "formation_energy_in_hse06_ev": 4.4, "formation_energy_in_r2scan_ev": 3.6, "correction_included_in_hse06_ev": 0.2, "bonds_of_the_added_N": "Si at 1.68, Si at 1.68, Si at 1.74 Å", "N_atoms_that_moved_over_1.2_angstrom_and_may_have_moved_the_defect": 3, "new_bonds_between_anions": ["N26–O62 at 1.47 Å"], "unpaired_electrons_tried_in_either_method": [0, 2], "starts": {"HSE06": 2, "r²SCAN": 25}, "largest_force_ev_per_angstrom": 0.027, "relaxed_positions_of_atoms_that_moved_over_0.15_angstrom": {"N1": [6.24, 0.62, 3.61], "N11": [1.23, 10.38, 1.04], "N19": [3.99, 10.53, 2.39], "N20": [11.35, 1.11, 9.64], "N26": [2.11, 1.6, 2.03], "N27": [0.86, 2.91, 0.18], "N35": [4.96, 4.85, 4.31], "N39": [4.02, 2.19, 3.82], "N40": [3.5, 3.55, 11.65], "N41": [4.66, 10.74, 5.36], "O49": [2.14, 9.08, 3.48], "O56": [7.46, 4.01, 2.15], "O58": [5.08, 5.46, 1.84], "O62": [1.82, 0.78, 3.22], "O64": [5.35, 2.01, 1.65], "O66": [1.32, 4.17, 2.7], "Si75": [4.54, 0.53, 3.77], "Si83": [6.42, 4.81, 1.23], "Si85": [6.43, 10.7, 5.12], "Si86": [4.66, 3.29, 4.97], "Si100": [0.68, 1.2, 0.74], "Si109": [3.73, 2.28, 2.13], "N111": [4.36, 4.1, 8.97]}}, {"charge": "−2", "unpaired_electrons": 1, "carriers": "on or beside the defect", "lowest_of_the_charges_tried_at_fermi_levels": "above 2.90 eV", "formation_energy_in_hse06_ev": 7.3, "formation_energy_in_r2scan_ev": 5.6, "correction_included_in_hse06_ev": 0.71, "bonds_of_the_added_N": "Si at 1.68, Si at 1.69, Si at 1.74 Å", "N_atoms_that_moved_over_1.2_angstrom_and_may_have_moved_the_defect": 3, "atoms_with_most_spin": [{"atom": "N26", "spin": 0.71, "from_the_added_atom_angstrom": 4.9, "bonds": "Si at 1.79, Si at 1.87, Si at 1.98 Å"}, {"atom": "O62", "spin": 0.14, "from_the_added_atom_angstrom": 6.5, "bonds": "Si at 1.68, Si at 1.73 Å"}], "unpaired_electrons_tried_in_either_method": [1], "starts": {"HSE06": 1, "r²SCAN": 21}, "largest_force_ev_per_angstrom": 0.019, "relaxed_positions_of_atoms_that_moved_over_0.15_angstrom": {"N11": [1.13, 10.39, 1.15], "N18": [7.17, 6.24, 0.69], "N19": [4.04, 10.48, 2.37], "N20": [11.33, 1.12, 9.65], "N26": [2.26, 1.39, 1.88], "N27": [0.86, 2.91, 0.17], "N35": [4.99, 4.9, 4.34], "N39": [4.04, 2.31, 3.78], "N40": [3.52, 3.58, 11.64], "N41": [4.67, 10.78, 5.45], "O53": [4.2, 10.99, 7.92], "O56": [7.48, 4.01, 2.15], "O58": [5.12, 5.45, 1.85], "O62": [2.49, 0.31, 3.99], "O64": [5.36, 2.04, 1.57], "Si75": [4.21, 0.5, 3.88], "Si86": [4.69, 3.33, 4.95], "Si100": [0.65, 1.19, 0.74], "Si109": [3.78, 2.3, 2.11], "N111": [4.38, 4.09, 8.96]}}]}